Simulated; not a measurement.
{"formula": "Na3Pr(BO3)2", "space_group": "P2_1/c", "property": "effective masses", "method": {"name": "r²SCAN without spin–orbit coupling or phonons, as the bare bands' conductivity masses, averaged over each edge's carriers at 300 K", "program": "Our DFT code and BoltzTraP2 26.3.1"}, "notes": ["A carrier's mass is the harmonic mean over directions.", "The distance to the next band is the least at one k-point, among the states within 0.1 eV of the edge.", "Real 4f levels, which are left out, can lie within the gap, and then take the place of a band edge.", "The remaining notes are on the crystal's structure and ground state.", "Pr is calculated as trivalent, with its 4f electrons held in the core, so their moment and levels are left out. Its PAW file is pslibrary's, regenerated with an added f projector that was set by agreement with VASP.", "Pr's filled 4f level can really lie above the anions' bands, and narrow the gap greatly.", "The gap in r²SCAN is usually too narrow, unless a real 4f level lies inside it."], "caution": "Some of these results are doubtful; see the notes after them.", "values": {"electron_mass_mₑ": 0.56, "electron_masses_by_direction_mₑ": {"at 8° from the normal to the ab plane": 0.53, "at 8° from a": 0.56, "along b": 0.59}, "electron_density_of_states_mass_mₑ": 0.55, "effective_density_of_conduction_states_at_300_K_per_cm3": 1e+19, "conduction_bottom_at": "Γ", "distance_to_the_next_conduction_band_eV": 1.05, "hole_mass_mₑ": 6.5, "hole_masses_by_direction_mₑ": {"at 9° from a": 2.5, "along b": 29, "at 9° from the normal to the ab plane": 34}, "hole_density_of_states_mass_mₑ": 7.5, "effective_density_of_valence_states_at_300_K_per_cm3": 5.1e+20, "valence_top_at": "Γ", "distance_to_the_next_valence_band_eV": 0.0}, "structure": {"cell": {"a": 6.667, "b": 8.786, "c": 12.099, "beta": 122.75}, "sites": [["Na", "4e", 0.0804, 0.1845, 0.1057], ["Na", "4e", 0.0799, 0.0617, 0.3889], ["Na", "4e", 0.3221, 0.7318, 0.842], ["Pr", "4e", 0.4854, 0.616, 0.6437], ["B", "4e", 0.0827, 0.1007, 0.8612], ["B", "4e", 0.3634, 0.5656, 0.1219], ["O", "4e", 0.1104, 0.6023, 0.6283], ["O", "4e", 0.1223, 0.2166, 0.798], ["O", "4e", 0.2448, 0.5206, 0.41], ["O", "4e", 0.2919, 0.083, 0.6146], ["O", "4e", 0.3082, 0.6497, 0.0133], ["O", "4e", 0.4881, 0.6348, 0.2456]], "relaxed_in": "r²SCAN", "starting_structure": "a measured one from the Crystallography Open Database"}, "ground_state": {"method": "r²SCAN", "program": "our DFT code", "energy_above_hull_meV_per_atom": 0, "magnetic_order_without_4f_moments": "none"}, "notes_on_the_results": {"on_the_method": {"known_error": "We have no test on bands as narrow as its holes', whose masses depend strongly on the functional, and whose real carriers often hop as small polarons."}}, "run_times": {"this_property": ["Our DFT code, r²SCAN single point with band energies, 5 runs (48 atoms, 16 k-points): from 16 s (bands at 32 k-points) to 2.1 min (bands at 320 k-points) on 16 vCPUs (AMD EPYC), summing to 5.4 min.", "BoltzTraP2, band interpolation and Boltzmann transport (48 atoms, 7 bands, 471 irreducible k-points): 3 s on 4 vCPUs (AMD EPYC).", "Together these used 87 vCPU-minutes."]}}